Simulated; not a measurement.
{"formula": "In2PaTaO8", "space_group": "Cmmm", "property": "band gap", "method": {"name": "HSE06, without phonons or spin–orbit coupling, but for the values that name the coupling", "program": "dft", "known_error": "In our three tests on gaps that end in an empty f level, HSE06 without spin–orbit coupling lay 0 to 1.1 eV above the measured optical gap."}, "notes": ["The change that spin–orbit coupling makes to the gap is from HSE06 made self-consistent with it.", "Coordinates of k are in the reciprocal axes of the conventional cell.", "The remaining notes are on the crystal's structure and ground state.", "Few compounds of Pa have been made, so a missing competing phase is likelier than usual."], "values": {"band_gap_eV": 4.58, "gap_type": "direct", "valence_top_at": "Γ", "conduction_bottom_at": "Γ", "least_direct_gap_eV": 4.58, "band_gap_with_spin_orbit_eV": 4.46, "least_direct_gap_with_spin_orbit_eV": 4.46}, "structure": {"cell": {"a": 6.843, "b": 6.956, "c": 6.666}, "sites": [["In", "4k", 0, 0, 0.2611], ["Pa", "2b", 0.5, 0, 0], ["Ta", "2c", 0.5, 0, 0.5], ["O", "4g", 0.1935, 0, 0], ["O", "4h", 0.2108, 0, 0.5], ["O", "8n", 0, 0.3139, 0.2711]], "relaxed_in": "r²SCAN", "starting_structure": "a calculated one from the Alexandria database"}, "ground_state": {"method": "r²SCAN", "program": "dft", "energy_above_hull_meV_per_atom": 30, "band_gap_eV": 3.37, "band_gap_with_spin_orbit_eV": 3.17, "magnetic_order": "none"}, "notes_on_the_results": {"notes": ["The valence bands are as high at a point near k = (0, 0.17, 0), to within 0.01 eV."]}, "run_times": {"this_property": ["HSE06 single point with band energies, 2 runs (12 atoms, 32 k-points): 15 s (bands at 1 k-point) and 29 s (bands at 3 k-points) on 16 vCPUs (Intel Xeon).", "HSE06+SOC single point with band energies (12 atoms, 32 k-points, bands at 1 k-point): 81 s on 16 vCPUs (Intel Xeon).", "Together these used 33 vCPU-minutes."]}}